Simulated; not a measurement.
{"formula": "CuInS2", "space_group": "I-42d", "property": "vacancy", "of": {"defect": "In vacancy", "ends_as": "Cu on In's site beside a vacancy of Cu", "charge": 0}, "method": {"name": "r²SCAN supercell, relaxed in a fixed cell", "program": "dft", "known_error": "In 25 pure metals the vacancy's energy was 0.3 eV from the measured one on average and up to 1.1 eV off, and five vacancies other than O's in compounds with a gap were 0.2 to 1.1 eV too low; no alloy or metallic compound was checked, and of magnetic compounds only two oxides, whose O vacancies were 0.3 and 0.9 eV too high."}, "notes": ["It is in a supercell of 64 atoms that repeats every 11.0 Å.", "In the compound the chemical potential of In is at most its element's, and wherever it is lower, the vacancy costs less by as much.", "This functional tends to spread holes that may really be localised, with a distortion and a deep level, and no starting structure was made to localise a single one.", "Only the neutral defect was calculated, though in a crystal with a gap a charged one may cost less.", "The remaining notes are on the crystal's structure and ground state.", "r²SCAN puts Cu's and Ag's filled d levels too high, so such a compound's gap is typically 0.6 to 1.1 eV too narrow, and can close."], "caution": "Some of these results are doubtful; see the notes after them.", "values": {"formation_energy_with_its_atom_put_in_its_element_eV": 2.39, "the_same_with_no_atom_moved_eV": 3.58, "element_as": "tetragonal In (space group I4/mmm)", "change_of_net_moment_muB": null}, "structure": {"cell": {"a": 5.522, "c": 11.131}, "sites": [["Cu", "4a", 0, 0, 0], ["In", "4b", 0, 0, 0.5], ["S", "8d", 0.2217, 0.25, 0.125]], "relaxed_in": "r²SCAN", "starting_structure": "a measured one from the Crystallography Open Database"}, "ground_state": {"method": "r²SCAN", "program": "dft", "energy_above_hull_meV_per_atom": 0, "magnetic_order": "none"}, "notes_on_the_results": {"notes": ["Relaxing moves the nearest atoms: 4 S by 0.18 Å inwards on average. One Cu atom moves into the empty site and leaves its own, so the defect is an antisite beside a vacancy of Cu. The distances that shorten by 0.4 Å or more, to under 3.6 Å, are 1 Cu–S from 6.08 to 2.31 Å and 2 Cu–S from 4.69 to 2.33 Å.", "It has a moment of 1.59 μB. This cell's electrons don't divide between the spins in whole numbers, as a lone defect's would, so its moment is unsure. The crystal's gap in r²SCAN is 0.36 eV, and the vacancy leaves 3.0 holes in the valence band or near it. Electrons or holes crowd the band of so small a cell, and an estimate of that, 0.07 eV, has been taken off the energy.", "A learned potential (PET-OMat) gave DFT its first guess, and found no other low minimum by pushing the atoms around this vacancy. Two further starting structures for DFT had a new bond between two of the vacancy's anions. Those gave no clearly lower form. The potential also relaxed nearby atoms of other elements into the empty site. Only its lowest result was a further starting structure for DFT, with one Cu moved in from 3.9 Å away. That led to the lowest form. No run began with a new bond between the anions around the site that the Cu left, which might lower the form with the moved Cu. A form with the site still empty could persist behind a barrier, which wasn't calculated. Such a search can miss a still lower form. Also relaxed: the same site from its first guess, 0.68 eV higher (its largest move is In's 0.19 Å); the same site from a starting structure with bonded anions, 1.62 eV higher (its largest move is S's 0.98 Å and its shortest new contact is S–S at 2.18 Å). Part of that comparison is only on the relaxation's coarser k-points."]}, "run_times": {"this_property": ["The learned potential PET-OMat, relaxations of a supercell with a vacancy (63 atoms, 1 defect position): 41 s on 16 vCPUs (AMD EPYC).", "r²SCAN relaxation in a fixed cell, 8 runs (9 k-points): from 33 s (63 atoms, 5 steps) to 3.6 min (63 atoms, spin-polarised, 4 steps) on 16 vCPUs, summing to 10 min.", "r²SCAN single point, 9 runs (63 atoms, spin-polarised): from 34 s (9 k-points) to 3.1 min (32 k-points) on 16 vCPUs, summing to 11 min.", "r²SCAN single point, 7 runs: from 8 s (8 atoms, 72 k-points) to 7.7 min (63 atoms, 9 k-points, spin-polarised) on 4 vCPUs, summing to 32 min.", "Together these used 8.0 vCPU-hours.", "Its runs, timed or not, include those on the perfect crystal, but not any shared ones behind its element's energy.", "Besides those, the learned potential PET-OMat, relaxations with an atom of another element moved into the empty site: 3 min on 16 vCPUs (Intel Xeon), for 64 vacancies at once."]}}